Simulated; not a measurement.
{"step": "Si–Si + HCl → Si–Cl + H–Si", "site": "a vacancy of O", "place": "0.3 Å into the amorphous Si₄O₅N₂ from interface 1, Si(001) under Si₄O₅N₂", "stack": "Si₄O₅N₂ on Si(001)", "series": ["the reactions of one O vacancy (at O224, a vacancy of O) in a stack of Si₄O₅N₂ on Si(001), by the reagent"], "model": "The clean cell has 236 atoms and is 11.5 × 11.5 Å in the plane. It repeats 18 Å of Si and 11 Å of amorphous Si₄O₅N₂, with no vacuum. In the plane the Si has r²SCAN's lattice constant (a = 5.444 Å). The film is one small, fully bonded network of about 2.4 g/cm³, which stands in for the glass. The channel's atoms with one, two and three bonds to O or N number 4, 4 and 1 at interface 1, and 4, 5 and 3 at interface 2. The cell is one of 48 networks that were annealed by switching bonds under a model of springs, with six H atoms on chosen sorts of site. The learned potential PET-MAD relaxed the lowest, and r²SCAN chose among eight for a low energy, a clean gap, a small field in the channel and a usual density. The cell was aged until 47 anneals and pushes with PET-MAD proposed nothing that r²SCAN put 0.01 eV lower. r²SCAN then relaxed its atoms and its period. A real interface has many local structures, and this is only one.", "method": "Plane-wave PAW DFT in our DFT code, with waves that fade out about a cutoff of 510 eV and end at 561, the one k-point (¼, ¼, ¼) and 0.01 eV of Gaussian smearing. A model of springs sketched routes for this step, with its possible partners and the sides from which they meet. PET-MAD and another learned potential followed those, and proposed 2 routes. The meta-GGA r²SCAN took a single point at each one's top, and relaxed the ends of each, with all atoms free in a fixed lattice. It ran a climbing-image nudged elastic band of five inner images on 2 of them, and the one with about the lowest top is given, with a preference for the named bonds and for low ends. The screened hybrid HSE06 then relaxed that route's ends and band again. The values in the double range-separated hybrid HISS are single points on HSE06's structures. The values in r²SCAN+rVV10 and the GGA RPBE are single points on r²SCAN's structures. The periodic images of each stage's fitted dipole are removed by this study's own model of layered dielectrics. Every functional's start, top and end were solved with a search for lower electronic states. This is one step at one site of one model, and another mechanism can be lower. The energies have no vibrations, tunnelling or temperature.", "known_errors": "Against 10 measured activation energies of H₂'s reaction with dangling bonds and of the H's loss, with zero-point terms, HSE06 was 0.35 eV off on average (16% of their size). That missed our marks, but beat predicting no change between like cases. The others' mean misses were: HISS 0.36 eV (17%), r²SCAN 0.39 eV (18%). At the Si and Ge of a channel, its barriers counted from H₂ in the gas were on average 0.33 eV too low (21%), and its energies to free an H atom 0.48 eV too high (18%). Some of the measured barriers count from H₂ dissolved in the oxide, which could move that first error by 0.1 eV (6%) either way. Those are all in Si, SiGe, SiC or SiO₂, and no other material's, passivant's or step's energy was checked. In 162 cases drawn at random, a wider search from another seed found a top over 0.1 eV lower in r²SCAN for 11, by up to 1.05 eV (65% of its barrier). In 124 cases, VASP's r²SCAN barrier on the same structures differed by 0.01 eV on average (0.9%). A site alone was relaxed once from the clean stack's structure, with no search for lower forms. ", "conventions": "The reaction energy is the end's less the start's. Each is this route's own local minimum, with the reactants or the products side by side, and their lowest form can lie well under it. Atoms keep their numbers in the clean stack, but for added ones and the site's own H, which follow those, and z runs across the layers. Each near atom is given in one periodic image, so a bond may cross the cell's edge. An IAO charge is an atom's charge in our DFT code's intrinsic atomic orbitals.", "bonds_in_HSE06": {"broken": ["Si110–Si169", "Cl237–H238"], "formed": ["Si110–Cl237", "Si169–H238"]}, "barrier_eV": {"HSE06": 1.79, "HISS": 1.86, "r²SCAN": 1.62, "r²SCAN+rVV10": 1.6, "RPBE": 1.93}, "reverse_barrier_eV": {"HSE06": 1.73, "HISS": 1.94, "r²SCAN": 1.56, "r²SCAN+rVV10": 1.52, "RPBE": 1.45}, "reaction_energy_eV": {"HSE06": 0.06, "HISS": -0.09, "r²SCAN": 0.06, "r²SCAN+rVV10": 0.08, "RPBE": 0.48}, "eV over the neutral site alone and HCl in the gas": {"start": {"HSE06": 0.03, "HISS": -0.03, "r²SCAN": -0.16, "r²SCAN+rVV10": -0.43, "RPBE": 0.36}, "top": {"HSE06": 1.82, "HISS": 1.83, "r²SCAN": 1.46, "r²SCAN+rVV10": 1.17, "RPBE": 2.29}, "end": {"HSE06": 0.09, "HISS": -0.12, "r²SCAN": -0.1, "r²SCAN+rVV10": -0.36, "RPBE": 0.84}}, "agreement_of_the_functionals": {"spread_of_the_barrier": "0.33 eV, or 18% of HSE06's barrier", "all_give_the_reaction_energy_one_sign": false}, "paths": {"HSE06": {"distance_along_it_angstrom": [0.0, 1.68, 3.29, 4.82, 6.48, 7.92, 9.35], "uncorrected_energy_eV": [0.0, 0.14, 0.31, 0.58, 1.79, 0.51, 0.07], "lengths_angstrom": {"Si110–Si169": [2.52, 2.52, 2.52, 2.55, 3.03, 3.27, 3.61], "Si110–Cl237": [5.69, 4.9, 4.42, 3.84, 3.07, 2.62, 2.15], "Si169–H238": [4.84, 3.48, 2.98, 2.76, 1.86, 1.56, 1.47], "Cl237–H238": [1.3, 1.28, 1.28, 1.29, 1.79, 2.9, 2.84]}}, "r²SCAN": {"distance_along_it_angstrom": [0.0, 1.54, 3.57, 5.21, 6.74, 8.08, 9.57], "uncorrected_energy_eV": [0.0, 0.12, 0.28, 0.54, 1.62, 0.46, 0.06], "lengths_angstrom": {"Si110–Si169": [2.51, 2.51, 2.51, 2.54, 3.02, 3.25, 3.6], "Si110–Cl237": [5.75, 4.99, 4.26, 3.79, 3.11, 2.7, 2.17], "Si169–H238": [4.89, 3.67, 3.18, 2.69, 1.87, 1.58, 1.47], "Cl237–H238": [1.3, 1.28, 1.28, 1.29, 1.83, 2.88, 2.88]}}}, "hydrogen's_vibrations_in_r²SCAN": {"moving_atoms_with_all_others_held": ["H238"], "harmonic_modes_per_cm": {"start": [444, 606, 2586], "top": ["848i", 776, 1441], "end": [827, 906, 2198]}, "zero_point_energy_to_add_eV": {"barrier": {"H": -0.088, "D": -0.062}, "reverse_barrier": {"H": -0.106, "D": -0.075}, "reaction_energy": {"H": 0.018, "D": 0.013}}}, "rates": {"about": "Estimates as (kT/h) exp(−barrier/kT), with any zero-point term above, and with no entropy or tunnelling. They are for atoms that already lie as at that end, so the supply of a reactant isn't in them. A barrier under 0.15 eV has none, nor has a path with no top between its ends, or an end that is held or that lies over a dip. The isotope ratio is from the harmonic partition functions of the modes above. An error of 0.1 eV is a factor of 18 at 125 °C, and of 6 at 400 °C.", "forward at 125 °C": {"log10_per_second": {"HSE06": -8.6, "HISS": -9.5, "r²SCAN": -6.5, "r²SCAN+rVV10": -6.2, "RPBE": -10.4}, "spread_in_decades": 4.2, "rate_over_that_with_D_for_every_moving_H": 2.5}, "forward at 400 °C": {"log10_per_second": {"HSE06": 0.4, "HISS": -0.1, "r²SCAN": 1.7, "r²SCAN+rVV10": 1.8, "RPBE": -0.6}, "spread_in_decades": 2.4, "rate_over_that_with_D_for_every_moving_H": 1.9}, "reverse at 125 °C": {"log10_per_second": {"HSE06": -7.6, "HISS": -10.3, "r²SCAN": -5.5, "r²SCAN+rVV10": -5.0, "RPBE": -4.1}, "spread_in_decades": 6.2, "rate_over_that_with_D_for_every_moving_H": 2.6}, "reverse at 400 °C": {"log10_per_second": {"HSE06": 1.0, "HISS": -0.6, "r²SCAN": 2.3, "r²SCAN+rVV10": 2.6, "RPBE": 3.1}, "spread_in_decades": 3.7, "rate_over_that_with_D_for_every_moving_H": 1.9}}, "electrons_in_HSE06": {"gap of Si, eV": 1.13, "start": {"iao_charges": {"Cl237": -0.26, "H238": 0.23, "Si169": 1.37, "Si110": -0.11}}, "top": {"iao_charges": {"Cl237": -0.48, "H238": 0.03, "Si169": 1.5, "Si110": 0.05}}, "end": {"iao_charges": {"Cl237": -0.27, "H238": -0.2, "Si169": 1.48, "Si110": 0.27}}}, "ends_in_HSE06": {"start": [{"atom": "Cl237", "bonds_angstrom": {"H238": 1.297}}, {"atom": "H238", "bonds_angstrom": {"Cl237": 1.297}}, {"atom": "Si169", "bonds_angstrom": {"O223": 1.654, "O206": 1.686, "N129": 1.822, "Si110": 2.517}, "bond_angles_degrees": [97.5, 97.9, 100.3, 113.4, 117.1, 130.7]}, {"atom": "Si110", "bonds_angstrom": {"Si101": 2.378, "Si102": 2.41, "Si169": 2.517, "Si109": 2.568}, "bond_angles_degrees": [98.8, 101.1, 103.8, 109.1, 119.9, 121.3]}], "end": [{"atom": "Cl237", "bonds_angstrom": {"Si110": 2.15}}, {"atom": "H238", "bonds_angstrom": {"Si169": 1.473}}, {"atom": "Si169", "bonds_angstrom": {"H238": 1.473, "O223": 1.639, "O206": 1.678, "N129": 1.762}, "bond_angles_degrees": [98.9, 105.7, 105.9, 109.0, 118.2, 118.4]}, {"atom": "Si110", "bonds_angstrom": {"Cl237": 2.15, "Si102": 2.351, "Si109": 2.391, "Si101": 2.419}, "bond_angles_degrees": [85.2, 93.1, 107.2, 107.3, 120.1, 145.1]}]}, "near_atoms_in_HSE06_angstrom": {"start": {"H238": [2.49, -0.81, 3.87], "Si110": [-0.67, 0.12, -1.38], "Cl237": [1.9, -1.82, 3.32], "Si169": [-0.58, 1.34, 0.82], "O223": [1.03, 1.72, 0.8], "O206": [-1.08, 0.12, 1.87], "Si109": [-0.67, -2.45, -1.47], "Si102": [1.32, 0.62, -2.64], "Si176": [-1.98, -1.27, 2.16], "O231": [-2.89, -1.58, 0.85], "O222": [-0.39, -3.22, -0.04], "N129": [-1.21, 2.99, 1.28], "O191": [-1.11, -2.67, 2.35], "Si111": [3.39, -0.07, -1.63], "Si160": [2.03, 3.0, 0.89], "Si101": [-2.44, 0.54, -2.91], "O197": [3.89, 0.09, -0.07], "N131": [-4.13, 0.71, -0.15], "Si105": [1.22, -3.02, -2.83], "H150": [3.77, 0.02, 2.36], "Si95": [1.32, -1.15, -4.24], "O203": [-3.53, 2.07, 2.17], "Si118": [-0.54, 4.55, 0.69], "Si171": [-2.41, 3.21, 2.52], "N132": [1.07, -4.44, 1.97], "Si165": [-4.52, 2.02, 0.83], "Si92": [-2.54, -1.36, -4.26], "H144": [-0.86, -1.78, 5.04], "O190": [3.25, 0.52, 4.81], "O194": [0.86, 1.18, 5.77], "Si170": [2.34, 0.63, 6.15], "Si161": [4.85, 0.92, 4.73], "O196": [-5.85, -0.23, 3.98], "O217": [2.24, -0.86, 6.82]}, "top, those over 0.1 Å from the start": {"H238": [0.0, 0.0, 0.0], "Si110": [-0.65, -0.05, -1.57], "Cl237": [1.33, -1.07, 0.54], "Si169": [-0.52, 1.44, 1.06], "O223": [1.03, 1.86, 0.88], "O206": [-1.11, 0.24, 2.04], "Si109": [-0.69, -2.55, -1.52], "O231": [-2.82, -1.47, 0.87], "O222": [-0.59, -3.31, -0.07], "N129": [-1.2, 3.04, 1.37], "Si160": [2.07, 3.1, 0.94], "O197": [4.07, 0.15, -0.14], "H144": [-1.12, -2.14, 5.14]}, "end, those over 0.1 Å from the start": {"H238": [-1.29, 1.39, -0.17], "Si110": [-0.38, -0.43, -1.78], "Cl237": [0.66, -0.66, 0.09], "Si169": [-0.7, 1.66, 1.15], "O223": [0.9, 1.97, 0.97], "O206": [-1.16, 0.38, 2.12], "Si109": [-0.64, -2.81, -1.69], "Si102": [1.48, 0.51, -2.86], "Si176": [-1.96, -1.09, 2.22], "O231": [-2.81, -1.37, 0.88], "O222": [-0.48, -3.32, -0.13], "N129": [-1.24, 3.28, 1.59], "O191": [-1.04, -2.49, 2.32], "Si111": [3.47, -0.12, -1.68], "Si160": [1.99, 3.16, 0.99], "Si101": [-2.36, 0.46, -2.85], "N131": [-4.21, 0.77, -0.15], "Si105": [1.34, -3.2, -2.91], "Si95": [1.43, -1.32, -4.36], "O203": [-3.6, 2.23, 2.19], "Si118": [-0.57, 4.71, 0.84], "Si171": [-2.57, 3.42, 2.66], "N132": [1.08, -4.28, 1.98], "H144": [-1.13, -2.13, 5.15]}}, "other_routes_in_r²SCAN": ["Its top lies 0.00 eV over the given one's, and in it Si110–Cl237 also forms, Si169–H238 also forms, Si169–Cl237 doesn't change as named and Si110–H238 doesn't change as named."], "run_times": ["r²SCAN relaxation in our DFT code (236 atoms): 60 s on 16 vCPUs (AMD EPYC).", "r²SCAN single point with a search for lower states in our DFT code, 5 runs (235 to 237 atoms): 89 to 307 s each on 16 vCPUs (AMD EPYC, Intel Xeon).", "sketches of the reaction's routes from a model of springs: 5 s on 2 vCPUs (AMD EPYC).", "searches for saddles and their ends with a learned potential, and not DFT (237 atoms): 17 s on one shared H100.", "r²SCAN single point in our DFT code, 2 runs (237 atoms): 58 to 62 s each on 16 vCPUs (AMD EPYC 9755, Intel Xeon 6975P-C).", "r²SCAN relaxation of a reaction's end in our DFT code, 5 runs (235 to 237 atoms): 77 to 599 s each on 16 vCPUs (AMD EPYC, Intel Xeon).", "search of the reaction's routes with the learned potential PET-MAD (237 atoms): 966 s on 16 vCPUs (AMD EPYC).", "r²SCAN elastic band in our DFT code, 2 runs (237 atoms): 1,133 to 1,183 s each on 16 vCPUs (AMD EPYC, Intel Xeon).", "HSE06 relaxation in our DFT code (236 atoms): 245 s on 16 vCPUs (AMD EPYC).", "HSE06 single point with a search for lower states in our DFT code, 2 runs (235 to 236 atoms): 26 to 29 s each on one H200.", "HSE06 relaxation of a reaction's end in our DFT code, 2 runs (237 atoms): 14 to 26 s each on one H100.", "HSE06 elastic band in our DFT code (237 atoms): 113 s on one H100.", "HSE06 single point with a search for lower states in our DFT code, 3 runs (237 atoms): 31 s each on one H100.", "HSE06 relaxation of a reaction's end in our DFT code (235 atoms): 12 s on one H200.", "HISS single point with a search for lower states in our DFT code, 3 runs (237 atoms): 48 to 82 s each on one H100.", "HISS single point with a search for lower states in our DFT code, 2 runs (235 to 236 atoms): 48 to 53 s each on one H200.", "RPBE single point with a search for lower states in our DFT code, 5 runs (235 to 237 atoms): 75 to 236 s each on 16 vCPUs (AMD EPYC, Intel Xeon).", "r²SCAN+rVV10 single point with a search for lower states in our DFT code, 5 runs (235 to 237 atoms): 73 to 316 s each on 16 vCPUs (AMD EPYC, Intel Xeon).", "r²SCAN displacements of hydrogen in our DFT code, 3 runs (237 atoms): 141 to 199 s each on 16 vCPUs (AMD EPYC, Intel Xeon)."]}